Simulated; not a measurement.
{"formula": "AuSeO3", "space_group": "P-1", "property": "relaxed structure and formation energy", "method": {"name": "r²SCAN+rVV10", "program": "dft", "known_error": "On layered crystals in our tests, it missed measured formation enthalpies by 0.08 eV per atom and volumes by 1.9% on average. Its competing phases and elements may have used any of our builds. Put on one zero, their energies agreed within 0.13 meV per atom in nine of ten, but about one magnetic run in fifty ended in another state."}, "notes": ["The values with spin–orbit coupling rest on a further run, with no atom moved. All the others leave it out.", "The hull is built from a list of measured and predicted phases of these elements, in the same method. Most of those were relaxed by a learned potential and then loosely by DFT, which in a few left the potential's cell as it was.", "In our tests the cohesive energies of 22 transition metals missed by 0.4 eV per atom on average, and a compound carries its elements' errors in proportion.", "A label such as Au1 counts that element's sites, in the structure's order.", "The formation energy is relative to fcc Au, trigonal Se and O₂ molecules.", "In our tests on compounds of Rh, Ir, Pd, Pt or Au with oxygen or a halogen, the gap in r²SCAN+rVV10 was typically 30 to 50% narrower than HSE06's, which may itself be too wide.", "With spin–orbit coupling a gap in r²SCAN+rVV10 is usually too narrow, so it needn't be nearer the real one than the gap without."], "caution": "Some of these results are doubtful; see the notes after them.", "structure": {"cell": {"a": 4.481, "b": 4.754, "c": 7.35, "alpha": 80.81, "beta": 79.92, "gamma": 87.64}, "sites": [["Au", "1a", 0, 0, 0], ["Au", "1b", 0, 0, 0.5], ["Se", "2i", 0.4573, 0.6063, 0.2477], ["O", "2i", 0.1781, 0.6284, 0.1081], ["O", "2i", 0.265, 0.663, 0.4571], ["O", "2i", 0.3893, 0.0554, 0.8208]], "relaxed_in": "r²SCAN+rVV10", "before_relaxation": {"source": "a calculated one from the Alexandria database", "space_group": "P-1", "cell": {"a": 4.411, "b": 5.997, "c": 7.584, "alpha": 78.84, "beta": 76.48, "gamma": 80.82}, "sites": [["Au", "1a", 0, 0, 0], ["Au", "1b", 0, 0, 0.5], ["Se", "2i", 0.4792, 0.6596, 0.2408], ["O", "2i", 0.2269, 0.6885, 0.0859], ["O", "2i", 0.236, 0.6895, 0.4488], ["O", "2i", 0.397, 0.0647, 0.8086]]}}, "values": {"formation_energy_eV_per_atom": -0.499, "energy_above_hull_meV_per_atom": 33, "cohesive_energy_eV_per_atom": 3.51, "band_gap_eV": 1.39, "gap_is_direct": false, "least_direct_gap_eV": 1.48, "density_g_per_cm3": 7.07, "volume_Å3_per_atom": 15.22, "magnetic_order": "none", "formation_energy_with_spin_orbit_eV_per_atom": -0.5, "band_gap_with_spin_orbit_eV": 1.25, "least_direct_gap_with_spin_orbit_eV": 1.38, "dimensions_of_bonding": 2, "is_polar": false, "nearest_neighbours_Å": {"Se–O": 1.68, "Au–O": 1.99}, "neighbours": {"Au1": "4 O (2 at 1.99 and 2 at 2.01 Å) [AuO₄ square, angles 87 to 93°]", "Au2": "2 O at 1.99 Å (180° apart)", "Se": "3 O (1 at 1.68 and 2 at 1.74 Å) [SeO₃ trigonal pyramid]", "O1": "1 Se at 1.74 Å and 1 Au at 2.01 Å (Se–O–Au 123°)", "O2": "1 Se at 1.68 Å and 1 Au at 1.99 Å (Se–O–Au 125°)", "O3": "1 Se at 1.74 Å and 1 Au at 1.99 Å (Se–O–Au 120°)"}, "shortest_distances_of_other_pairs_Å": {"Au–Au": 3.68}, "lowest_mixture_of_other_formulas": [{"formula": "Au2(Se2O5)(SeO3)2", "space_group": "C2/c", "share_of_atoms": 0.85, "formation_energy_eV_per_atom": -0.609, "structure_is_from": "the Materials Project"}, {"formula": "Au2O3", "space_group": "Fdd2", "share_of_atoms": 0.083, "formation_energy_eV_per_atom": -0.173, "structure_is_from": "the Materials Project"}, {"formula": "Au", "share_of_atoms": 0.067}], "energy_above_that_mixture_meV_per_atom": 33}, "notes_on_the_results": {"notes": ["DFT reaches this structure both by itself and after a learned potential has taken the relaxation's first steps. No distortion of lower symmetry was looked for, except any that an order of spins or orbitals brings, so the crystal may be unstable against one.", "The crystal's relaxation moved far from the starting structure.", "Through its 4 O, Au1 shares corners with 4 Se. Through its 2 O, Au2 shares corners with 2 Se. Through its 3 O, Se shares corners with 3 Au.", "The strongest bonds, judged by their lengths, form layers, and the shortest contact between those is O–O at 2.67 Å.", "Learned potentials relaxed some other structures of this formula and put them higher, and DFT didn't calculate them, so one may still be lower.", "No moments survive from a start with parallel spins.", "The band gap is indirect, from the zone-boundary point k = (0, 0.5, 0) to the zone-boundary point k = (0, 0.5, 0.5). The least direct gap lies at the zone-boundary point k = (0, 0.5, 0.5). Here k is in the reciprocal axes of the conventional cell."]}, "run_times": {"relaxation_and_ground_state": ["The learned potential PET-MAD, first guess at the structure, which DFT may not use (10 atoms): 16 s on 4 vCPUs (AMD EPYC).", "r²SCAN+rVV10 single point, 2 runs (10 atoms, spin-polarised): 8 s (72 k-points) and 8 s (60 k-points) on 16 vCPUs (AMD EPYC).", "r²SCAN+rVV10 single point (10 atoms, 40 k-points): 9 s on 4 vCPUs (AMD EPYC).", "r²SCAN+rVV10 relaxation, 5 runs (10 atoms): from 6 s (72 k-points, 2 steps) to 15 s (72 k-points, 13 steps) on 16 vCPUs (AMD EPYC), summing to 51 s.", "r²SCAN+rVV10 single point with band energies, 2 runs (10 atoms, 72 k-points): 6 s (bands at 52 k-points) and 9 s (bands at 239 k-points) on 16 vCPUs (AMD EPYC).", "r²SCAN+rVV10+SOC single point with band energies, 2 runs (10 atoms, 40 k-points): 8 s (bands at 13 k-points) and 9 s (with a search for the band edges over many further k-points) on 16 vCPUs (AMD EPYC).", "Together these used 28 vCPU-minutes."]}}